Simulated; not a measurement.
{"series": "added S, on bare Mo(211)", "what_changes": "the coverage", "about": "These values are gathered from the members' own records, and the series may have further members that aren't given here. A pair of members is compared in the methods that have both. The methods disagree on it if two put it in opposite orders, each by more than any stated margin, and it's otherwise too close to tell if one is within that margin. Signs are counted likewise. A percentage is null where the mean size is within the margin. Agreement between methods doesn't show that they're right.", "quantities": [{"quantity": "the mean energy of 1/2 S₂(g) → S(surface), in eV", "methods_and_checks": ["r²SCAN+rVV10, on the lowest structures that a search on learned potentials and DFT's relaxations found. A mean or a change counts from the starting surface. RPBE and rev-vdW-DF2 are single points on the r²SCAN+rVV10 structures and lattice, and of those only rev-vdW-DF2 has dispersion. The cell keeps the untreated lattice, so a modified layer can be strained. Energies have no zero-point, thermal or spin–orbit terms, and none is a barrier. Against measurements, r²SCAN+rVV10 overbound atoms on metals by a mean 12% of their bonds (28% for halogens), where RPBE erred by 5%, and its shifts of levels were off by 38%. Both missed our marks."], "members": [{"member": "1.0 per nm², or 1/8 for each (1×1) cell of the unreconstructed face", "note": "The added atoms lie on the surface, and break none of its back bonds. Its own record lists a doubt.", "r²SCAN+rVV10": -3.72, "RPBE": -3.01, "rev-vdW-DF2": -3.53}, {"member": "2.1 per nm², or 1/4 for each (1×1) cell of the unreconstructed face", "note": "The added atoms lie on the surface, and break none of its back bonds. Its own record lists a doubt.", "r²SCAN+rVV10": -3.8, "RPBE": -3.07, "rev-vdW-DF2": -3.59}, {"member": "4.1 per nm², or 1/2 for each (1×1) cell of the unreconstructed face", "note": "The added atoms lie on the surface, and break none of its back bonds. Its own record lists a doubt.", "r²SCAN+rVV10": -3.83, "RPBE": -3.1, "rev-vdW-DF2": -3.63}, {"member": "6.2 per nm², or 3/4 for each (1×1) cell of the unreconstructed face", "note": "The added atoms lie on the surface, and break none of its back bonds. Its own record lists a doubt.", "r²SCAN+rVV10": -3.7, "RPBE": -2.97, "rev-vdW-DF2": -3.52}, {"member": "8.3 per nm², or 1 for each (1×1) cell of the unreconstructed face", "note": "Back bonds broken in the cell: 4. Added atoms that lie beneath a neighbour: 0. Atoms other than H, N, O, S and halogens that lie over 1.2 Å from the starting places that they best match: 1 Mo (up to 4.9 Å). New bonds among the surface's own atoms: 4 Mo–Mo. Its own record lists a doubt.", "r²SCAN+rVV10": -3.49, "RPBE": -2.79, "rev-vdW-DF2": -3.34}, {"member": "12.4 per nm², or 3/2 for each (1×1) cell of the unreconstructed face", "note": "Back bonds broken in the cell: 8. Added atoms that lie beneath a neighbour: 1. Atoms other than H, N, O, S and halogens that lie over 1.2 Å from the starting places that they best match: 3 Mo (up to 3.6 Å). New bonds among the surface's own atoms: 2 Mo–Mo. Its own record lists a doubt.", "r²SCAN+rVV10": -2.94, "RPBE": -2.27, "rev-vdW-DF2": -2.83}, {"member": "16.5 per nm², or 2 for each (1×1) cell of the unreconstructed face", "note": "Back bonds broken in the cell: 24. Added atoms that lie beneath a neighbour: 10. Atoms other than H, N, O, S and halogens that lie over 1.2 Å from the starting places that they best match: 8 Mo (up to 3.8 Å; 8 lifted by over 1.5 Å, and at most 2.8). With so many moved, another matching of the atoms could give far fewer broken and new bonds. New bonds among the surface's own atoms: 8 Mo–Mo. Its own record lists a doubt.", "r²SCAN+rVV10": -2.58, "RPBE": -1.96, "rev-vdW-DF2": -2.48}], "agreement": {"margin": 0.03, "all methods": {"on_each_member's_sign": {"agree": 7, "disagree": 0}, "on_each_pair's_order": {"agree": 19, "disagree": 0, "too_close_to_tell": 2}}, "RPBE against r²SCAN+rVV10": {"on_each_member's_sign": {"agree": 7, "disagree": 0}, "on_each_pair's_order": {"agree": 19, "disagree": 0, "too_close_to_tell": 2}, "mean_difference": 0.699, "mean_absolute_difference_as_percent_of_the_mean_size": 20.3, "mean_absolute_difference_in_changes_between_members_as_percent_of_their_mean_size": 8.4}, "rev-vdW-DF2 against r²SCAN+rVV10": {"on_each_member's_sign": {"agree": 7, "disagree": 0}, "on_each_pair's_order": {"agree": 19, "disagree": 0, "too_close_to_tell": 2}, "mean_difference": 0.163, "mean_absolute_difference_as_percent_of_the_mean_size": 4.7, "mean_absolute_difference_in_changes_between_members_as_percent_of_their_mean_size": 9.6}}}, {"quantity": "the change of the work function, in eV", "methods_and_checks": [{"for": ["1.0 per nm², or 1/8 for each (1×1) cell of the unreconstructed face", "2.1 per nm², or 1/4 for each (1×1) cell of the unreconstructed face", "4.1 per nm², or 1/2 for each (1×1) cell of the unreconstructed face", "6.2 per nm², or 3/4 for each (1×1) cell of the unreconstructed face"], "about": "r²SCAN+rVV10, on the lowest structures that a search on learned potentials and DFT's relaxations found. A mean or a change counts from the starting surface. RPBE and rev-vdW-DF2 are single points on the r²SCAN+rVV10 structures and lattice, and of those only rev-vdW-DF2 has dispersion. The cell keeps the untreated lattice, so a modified layer can be strained. Energies have no zero-point, thermal or spin–orbit terms, and none is a barrier. Against measurements, r²SCAN+rVV10 overbound atoms on metals by a mean 12% of their bonds (28% for halogens), where RPBE erred by 5%, and its shifts of levels were off by 38%. Both missed our marks."}, {"for": ["8.3 per nm², or 1 for each (1×1) cell of the unreconstructed face", "12.4 per nm², or 3/2 for each (1×1) cell of the unreconstructed face", "16.5 per nm², or 2 for each (1×1) cell of the unreconstructed face"], "about": "r²SCAN+rVV10, on the lowest structures that a search on learned potentials and DFT's relaxations found. A mean or a change counts from the starting surface. RPBE and rev-vdW-DF2 are single points on the r²SCAN+rVV10 structures and lattice, and of those only rev-vdW-DF2 has dispersion. The cell keeps the untreated lattice, so a modified layer can be strained. Energies have no zero-point, thermal or spin–orbit terms, and none is a barrier. Against measurements, r²SCAN+rVV10 overbound atoms on metals by a mean 12% of their bonds (28% for halogens), where RPBE erred by 5%, and its shifts of levels were off by 38%. Both missed our marks. A rebuilt layer's shift of levels depends on the structure that its search ended in, which all the methods share. In 76 such layers a second search moved it by a mean 22% (0.24 eV) in r²SCAN+rVV10, and by up to 2 eV, with a change of sign. It moved 78 plain overlayers' shifts by a mean 4%, and seven of those by 0.05 to 0.5 eV."}], "members": [{"member": "1.0 per nm², or 1/8 for each (1×1) cell of the unreconstructed face", "note": "Its own record lists a doubt.", "r²SCAN+rVV10": 0.06, "RPBE": 0.07, "rev-vdW-DF2": 0.06}, {"member": "2.1 per nm², or 1/4 for each (1×1) cell of the unreconstructed face", "note": "Its own record lists a doubt.", "r²SCAN+rVV10": 0.12, "RPBE": 0.16, "rev-vdW-DF2": 0.14}, {"member": "4.1 per nm², or 1/2 for each (1×1) cell of the unreconstructed face", "note": "Its own record lists a doubt.", "r²SCAN+rVV10": 0.08, "RPBE": 0.15, "rev-vdW-DF2": 0.11}, {"member": "6.2 per nm², or 3/4 for each (1×1) cell of the unreconstructed face", "note": "Its own record lists a doubt.", "r²SCAN+rVV10": 0.54, "RPBE": 0.59, "rev-vdW-DF2": 0.51}, {"member": "8.3 per nm², or 1 for each (1×1) cell of the unreconstructed face", "note": "Its own record lists a doubt.", "r²SCAN+rVV10": 0.81, "RPBE": 0.85, "rev-vdW-DF2": 0.74}, {"member": "12.4 per nm², or 3/2 for each (1×1) cell of the unreconstructed face", "note": "Its own record lists a doubt.", "r²SCAN+rVV10": 0.99, "RPBE": 1.02, "rev-vdW-DF2": 0.89}, {"member": "16.5 per nm², or 2 for each (1×1) cell of the unreconstructed face", "note": "Its own record lists a doubt.", "r²SCAN+rVV10": 1.08, "RPBE": 1.1, "rev-vdW-DF2": 0.99}], "agreement": {"margin": 0.03, "all methods": {"on_each_member's_sign": {"agree": 7, "disagree": 0}, "on_each_pair's_order": {"agree": 19, "disagree": 0, "too_close_to_tell": 2}}, "RPBE against r²SCAN+rVV10": {"on_each_member's_sign": {"agree": 7, "disagree": 0}, "on_each_pair's_order": {"agree": 19, "disagree": 0, "too_close_to_tell": 2}, "mean_difference": 0.0371, "mean_absolute_difference_as_percent_of_the_mean_size": 7.1, "mean_absolute_difference_in_changes_between_members_as_percent_of_their_mean_size": 4.5}, "rev-vdW-DF2 against r²SCAN+rVV10": {"on_each_member's_sign": {"agree": 7, "disagree": 0}, "on_each_pair's_order": {"agree": 19, "disagree": 0, "too_close_to_tell": 2}, "mean_difference": -0.0343, "mean_absolute_difference_as_percent_of_the_mean_size": 9.2, "mean_absolute_difference_in_changes_between_members_as_percent_of_their_mean_size": 12.2}}}, {"quantity": "the energy to take off Mo(g), in eV", "methods_and_checks": ["r²SCAN+rVV10. Each value is one local removal from the lowest structure that a search found, with ligands from within 5 Å. What stays behind was only relaxed, so a value is an upper bound, and can jump by several eV between members with the atom that was within reach and how well its hole heals. All the methods share those structures, so their agreement doesn't make such a jump a trend in etching. None has been checked against a measurement. RPBE and rev-vdW-DF2 are single points on the r²SCAN+rVV10 structures and lattice, and of those only rev-vdW-DF2 has dispersion. The cell keeps the untreated lattice, so a modified layer can be strained. Energies have no zero-point, thermal or spin–orbit terms, and none is a barrier."], "members": [{"member": "1.0 per nm², or 1/8 for each (1×1) cell of the unreconstructed face", "note": "Bonds cut: 5 Mo–Mo and 1 Mo–S. Its own record lists a doubt.", "r²SCAN+rVV10": 6.9, "RPBE": 6.34, "rev-vdW-DF2": 7.58}, {"member": "2.1 per nm², or 1/4 for each (1×1) cell of the unreconstructed face", "note": "Bonds cut: 5 Mo–Mo and 1 Mo–S. Its own record lists a doubt.", "r²SCAN+rVV10": 6.83, "RPBE": 6.27, "rev-vdW-DF2": 7.54}, {"member": "4.1 per nm², or 1/2 for each (1×1) cell of the unreconstructed face", "note": "Bonds cut: 5 Mo–Mo and 2 Mo–S. Its own record lists a doubt.", "r²SCAN+rVV10": 6.81, "RPBE": 6.23, "rev-vdW-DF2": 7.55}, {"member": "6.2 per nm², or 3/4 for each (1×1) cell of the unreconstructed face", "note": "Bonds cut: 5 Mo–Mo and 1 Mo–S. Its own record lists a doubt.", "r²SCAN+rVV10": 6.38, "RPBE": 5.86, "rev-vdW-DF2": 7.12}, {"member": "8.3 per nm², or 1 for each (1×1) cell of the unreconstructed face", "note": "Bonds cut: 5 Mo–Mo and 3 Mo–S. Its own record lists a doubt.", "r²SCAN+rVV10": 6.51, "RPBE": 6.0, "rev-vdW-DF2": 7.32}, {"member": "12.4 per nm², or 3/2 for each (1×1) cell of the unreconstructed face", "note": "Bonds cut: 1 Mo–Mo and 4 Mo–S. Its own record lists a doubt.", "r²SCAN+rVV10": 6.25, "RPBE": 5.81, "rev-vdW-DF2": 6.98}, {"member": "16.5 per nm², or 2 for each (1×1) cell of the unreconstructed face", "note": "Bonds cut: 5 Mo–Mo and 3 Mo–S. Its own record lists a doubt.", "r²SCAN+rVV10": 5.72, "RPBE": 5.31, "rev-vdW-DF2": 6.47}], "agreement": {"margin": 0.03, "all methods": {"on_each_member's_sign": {"agree": 7, "disagree": 0}, "on_each_pair's_order": {"agree": 19, "disagree": 0, "too_close_to_tell": 2}}, "RPBE against r²SCAN+rVV10": {"on_each_member's_sign": {"agree": 7, "disagree": 0}, "on_each_pair's_order": {"agree": 20, "disagree": 0, "too_close_to_tell": 1}, "mean_difference": -0.511, "mean_absolute_difference_as_percent_of_the_mean_size": 7.9, "mean_absolute_difference_in_changes_between_members_as_percent_of_their_mean_size": 15.6}, "rev-vdW-DF2 against r²SCAN+rVV10": {"on_each_member's_sign": {"agree": 7, "disagree": 0}, "on_each_pair's_order": {"agree": 19, "disagree": 0, "too_close_to_tell": 2}, "mean_difference": 0.737, "mean_absolute_difference_as_percent_of_the_mean_size": 11.4, "mean_absolute_difference_in_changes_between_members_as_percent_of_their_mean_size": 9.4}}}]}